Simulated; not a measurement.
{"formula": "SrNiSn", "space_group": "P4/nmm", "property": "relaxed structure and formation energy", "method": {"name": "r²SCAN", "program": "dft", "known_error": "On alloys and other crystals with few anions or none in our tests, it missed measured formation enthalpies by 0.05 eV per atom and volumes by 1.5% on average. Its competing phases and elements may have used any of our builds. Put on one zero, their energies agreed within 0.13 meV per atom in nine of ten, but about one magnetic run in fifty ended in another state."}, "notes": ["A learned potential took the relaxation's first steps, and DFT finished it. No distortion of lower symmetry was looked for, except any that an order of spins or orbitals brings, so the crystal may be unstable against one.", "The values with spin–orbit coupling rest on a further run, with no atom moved. All the others leave it out.", "The hull is built from a list of measured and predicted phases of these elements, in the same method. Most of those were relaxed by a learned potential and then loosely by DFT, which in a few left the potential's cell as it was.", "In our tests the cohesive energies of 22 transition metals missed by 0.4 eV per atom on average, and a compound carries its elements' errors in proportion.", "The states at the Fermi level are averaged over about 0.1 eV.", "The formation energy is relative to fcc Sr (ferromagnetic in r²SCAN, unlike the real metal; the moments lower that metal by about 8 meV per Sr atom), ferromagnetic fcc Ni and grey Sn.", "r²SCAN puts grey tin, the reference for Sn, about 0.1 eV per atom too far below white tin, the metal (against the real difference in Mehl et al., arXiv:2010.07168). So a metal's formation energy can be about 0.1 eV too high for each Sn atom, as our fit to measured intermetallics also finds, with a wide scatter. That changes its energy above the hull only where elemental Sn is a competing phase."], "values": {"formation_energy_eV_per_atom": -0.44, "energy_above_hull_meV_per_atom": 90, "cohesive_energy_eV_per_atom": 3.68, "band_gap_eV": 0.0, "states_at_fermi_level_per_eV_per_atom": 0.83, "unenhanced_sommerfeld_coefficient_mJ_per_K2_per_mol_of_atoms": 1.96, "density_g_per_cm3": 5.85, "volume_Å3_per_atom": 25.08, "magnetic_order": "none", "formation_energy_with_spin_orbit_eV_per_atom": -0.441, "band_gap_with_spin_orbit_eV": 0.0, "states_at_fermi_level_with_spin_orbit_per_eV_per_atom": 0.84, "dimensions_of_bonding": 3, "is_polar": false, "nearest_neighbours_Å": {"Ni–Sn": 2.6, "Sr–Ni": 3.22}, "neighbours": {"Sr": "4 Ni at 3.22 Å and 6 Sn (4 at 3.39, 1 at 3.51 and 1 at 3.70 Å)", "Ni": "4 Sn at 2.60 Å, 4 Sr at 3.22 Å and 4 Ni at 3.23 Å", "Sn": "4 Ni at 2.60 Å and 6 Sr (4 at 3.39, 1 at 3.51 and 1 at 3.70 Å)"}, "lowest_mixture_of_other_formulas": [{"formula": "SrSn", "space_group": "Cmcm", "share_of_atoms": 0.667, "formation_energy_eV_per_atom": -0.795, "structure_is_from": "the Materials Project"}, {"formula": "Ni", "share_of_atoms": 0.333}], "energy_above_that_mixture_meV_per_atom": 90}, "structure": {"origin_choice": 2, "cell": {"a": 4.569, "c": 7.207}, "sites": [["Sr", "2c", 0.25, 0.25, 0.3141], ["Ni", "2a", 0.75, 0.25, 0], ["Sn", "2c", 0.25, 0.25, 0.8275]], "relaxed_in": "r²SCAN", "before_relaxation": {"source": "a calculated one from the Alexandria database", "space_group": "P4/nmm", "origin_choice": 2, "cell": {"a": 4.594, "c": 7.255}, "sites": [["Sr", "2c", 0.25, 0.25, 0.3152], ["Ni", "2a", 0.75, 0.25, 0], ["Sn", "2c", 0.25, 0.25, 0.8249]]}}, "notes_on_the_results": {"notes": ["Another structure of this formula, one from OQMD in space group P2_1/c, lies 50 meV per atom below the crystal. That structure has a formation energy of −0.490 eV per atom and 25.0 Å³ per atom, and is listed with 12 atoms in its primitive cell. On its own mesh of k-points, that structure's gap is zero in r²SCAN.", "No lower state came from starting with parallel or opposed spins."]}, "run_times": {"relaxation_and_ground_state": ["The learned potential PET-OMat, first guess at the structure, which DFT may not use (6 atoms): 10 s on 4 vCPUs (AMD EPYC).", "r²SCAN single point, 12 runs: from 6 s (6 atoms, 256 k-points, light settings) to 26 s (12 atoms, 128 k-points, spin-polarised, light settings) on 4 vCPUs (AMD EPYC), summing to 2.7 min.", "r²SCAN relaxation (6 atoms, 256 k-points, 5 steps): 14 s on 4 vCPUs (AMD EPYC).", "r²SCAN single point with band energies (6 atoms, 294 k-points, bands at 157 k-points): 9 s on 4 vCPUs (AMD EPYC).", "r²SCAN single point with density of states (6 atoms, 128 k-points, 1,024-point k-mesh for the density of states): 20 s on 4 vCPUs (AMD EPYC).", "r²SCAN+SOC single point with density of states (6 atoms, 128 k-points, 1,024-point k-mesh for the density of states): 11 s on 16 vCPUs (AMD EPYC).", "Together these used 17 vCPU-minutes."]}}